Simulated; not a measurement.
{"step": "Co(CH2CCH2)(CO)3* → Co(CO)3* + CH2CCH2*", "face": "Co(0001)", "about": "Part of a network of reactions for the thermal atomic layer deposition of Co on itself. The slab was cut from the crystal at rev-vdW-DF2's lattice (a = 2.478, c = 4.003 Å), and is 6.0 Å thick, with its lowest 50% of atoms held. It's a magnet in rev-vdW-DF2, with up to 1.7 μB on an atom, and the learned potentials that proposed its structures take no spin. In rev-vdW-DF2's tests of this slab with Cl, CO and an adatom, a finer k-mesh than the energies' moved an energy of adsorption by up to 0.02 eV (1.2%), a wider cell (where the site was the same) by 0.01 eV (0.7%), and more held layers by 0.02 eV (0.9%), where the percentages are of those energies' mean size. r²SCAN+rVV10 makes the clean slab a stronger magnet than rev-vdW-DF2 does (1.80 μB an atom against 1.67), and can stand apart on it: counted from CH₄ and H₂, it puts a C atom 0.67 eV higher, against at most 0.13 on the pure metals without spin.", "method": "Plane-wave PAW DFT in our DFT code. rev-vdW-DF2 made the structures and vibrations, from starts that learned potentials proposed, and r²SCAN+rVV10, optB88-vdW and RPBE are single points on those structures. optB88-vdW is close kin to rev-vdW-DF2, so their agreement shows little, and RPBE has no dispersion, so it binds large fragments too weakly. A star marks what is adsorbed. Each fragment is alone in its cell on a clean face, where a film that grows is crowded and rough. Energies are electronic, with no zero-point energy unless they say so. The slab is Co100, with its lowest 50 atoms held, in a cell of 1.33 nm² by 25 Å, with a dipole correction. Its k-mesh is 2×2 shifted for structures and 2×2 shifted for energies, which are extrapolated from a Gaussian smearing of 0.2 eV. Each energy had a search for lower electronic states. rev-vdW-DF2's also tested for a magnet, and the other methods have spin only where it found one. Wavenumbers are with the slab held still, so by the reduced mass the stretch of a bond to one of its atoms is too low, by up to about half where that atom is much the lighter. Reactants and products are each at their lowest found, and apart, from runs that aren't among those timed here. Atoms count as bonded within 1.22 times the sum of their covalent radii plus 0.1 Å, and hollows of different stacking aren't told apart.", "search": "The learned potential PET-MAD began 32 scans, and refined the lowest, which it also tried at 24 other places. Another learned potential climbed from 32 copies of the lowest tops. DFT tried 3 of the lowest paths, and a lower one may exist. Moves between sites and conformers are taken to be faster than the step. One calculator jumped between all these structures, which is the likely cause of any warning on its trajectory's energy.", "known_errors": ["Against 15 barriers of small molecules on Ru, Rh, Ir and NiAl, derived from measurements (three are those of functionals that match molecular beams, one of them RPBE), the mean absolute error was 0.41 eV (46% of the mean size) in rev-vdW-DF2, 0.50 (55%) in r²SCAN+rVV10, 0.35 (39%) in optB88-vdW and 0.16 (18%) in RPBE. On average rev-vdW-DF2 put the 7 from the gas 0.56 eV (77%) too low, the 5 splittings on the surface 0.29 eV (31%) too low and the 3 recombinations 0.28 eV (22%) too high. In rev-vdW-DF2, 29 differences between them of over 0.2 eV (0.87 on average) were 58% off, and 86% had the right sign. So rev-vdW-DF2 missed our pass mark (0.2 eV and 25%, with differences under 50% off and 85% right in sign). RPBE met it. Trends between faces are barely tested. No measured case had a halogen, a precursor or a large ligand, or was on Mo or a silicide.", "In all 26 whole reactions that were checked against tabulated enthalpies (of metal halides, carbonyls and RuO₄), all four methods put the way from the gaseous precursor to the film too far uphill, by a mean 1.6 to 1.9 eV a molecule (47% to 57% of the mean size). Their spread doesn't show this error, and how it's shared among the steps is unknown.", "A random 162 steps were searched again on PET-MAD alone, about three times as hard and from another seed. In rev-vdW-DF2 its top was over 0.1 eV lower (about 14% of a typical barrier) in 24, and that much higher in 11. Only 10 of the lower ones were converged saddles that lead to the products, and those were at most 0.5 eV lower.", "As a test of the program alone, VASP made r²SCAN+rVV10 single points on the same structures for 1099 steps of smaller fragments without spin. Its barriers differed from our DFT code's by a mean 0.004 eV (0.6% of their mean size), and by at most 0.03."], "outcome": "The top is a saddle that was converged on DFT's forces, with a negative curvature along its mode. DFT relaxations from its two sides gave the structures before and after it. Those could stop at 0.05 eV/Å, so either may be a shelf and no true minimum.", "top_above_the_reactants_eV": {"rev-vdW-DF2": 0.41, "r²SCAN+rVV10": 0.51, "optB88-vdW": 0.4, "RPBE": 0.39, "range": "0.12 eV, 28% of their mean size (0.11 eV without RPBE)"}, "reaction_energy_eV": {"rev-vdW-DF2": 0.22, "r²SCAN+rVV10": 0.11, "optB88-vdW": 0.14, "RPBE": -0.33, "range": "0.55 eV, 275% of their mean size (0.11 eV without RPBE)", "signs": "differ, but only by RPBE's"}, "rates": {"about": "By transition-state theory, at kT/h over the highest in free energy of the top and the two sides, with no tunnelling, diffusion or count of equivalent paths. Where two fragments meet, a constant is per site, and is to be multiplied by both coverages. The adsorbate's atoms vibrate harmonically on a rigid slab, with imaginary modes and those under 50 cm⁻¹ raised to that, which understates the entropy of what is loosely bound.", "°C": [200, 300, 400], "forward": {"rev-vdW-DF2_zero_point_change_to_the_top_eV": -0.05, "rev-vdW-DF2_prefactor_over_the_top_at_300_°C_per_s": "1.0e+13", "log10_rate_constant_per_s": {"rev-vdW-DF2": [9.1, 9.9, 10.4], "r²SCAN+rVV10": [8.0, 8.9, 9.6], "optB88-vdW": [9.2, 9.9, 10.4], "RPBE": [9.3, 10.0, 10.5], "range": [1.3, 1.1, 0.9], "range_without_RPBE": [1.2, 1.0, 0.8]}}, "backward": {"rev-vdW-DF2_zero_point_change_to_the_top_eV": 0.03, "rev-vdW-DF2_prefactor_over_the_top_at_300_°C_per_s": "2.0e+11", "log10_rate_constant_per_s": {"rev-vdW-DF2": [9.1, 9.5, 9.7], "r²SCAN+rVV10": [6.8, 7.5, 8.0], "optB88-vdW": [8.4, 8.8, 9.2], "RPBE": [3.5, 4.8, 5.7], "range": [5.6, 4.7, 4.0], "range_without_RPBE": [2.3, 2.0, 1.7]}}}, "in_rev-vdW-DF2": {"apart": {"Co(CH2CCH2)(CO)3*": "Co to 3 Co; C to 1 Co; C to 2 Co (×2); C to 3 Co (×3); O to 1 Co", "Co(CO)3*": "Co to 3 Co; C to 3 Co (×2); C to 1 Co", "CH2CCH2*": "C to 1 Co; C to 3 Co; C to 2 Co"}, "along_the_path": {"before": {"eV_against_the_top_on_the_structures_mesh": -0.33, "parting_Co1–C5_Å": 1.95, "bonded": "Co to 3 Co; C to 1 Co; C to 2 Co (×2); C to 3 Co (×3); O to 1 Co"}, "top": {"eV_against_the_top_on_the_structures_mesh": 0.0, "parting_Co1–C5_Å": 2.52, "bonded": "Co to 3 Co; C to 1 Co (×2); C to 3 Co (×4); O to 1 Co"}, "after": {"eV_against_the_top_on_the_structures_mesh": -0.11, "parting_Co1–C5_Å": 3.35, "bonded": "Co to 4 Co; C to 1 Co; C to 3 Co (×4); C to 2 Co"}}, "at_the_top": {"bonds_to_the_slab_Å": {"Co1–Co(s)": [2.32, 2.45, 2.46], "C2–Co(s)": [2.03], "C5–Co(s)": [1.98, 2.18, 2.22], "C6–Co(s)": [2.04], "C9–Co(s)": [1.91, 1.92, 1.96], "C11–Co(s)": [1.88, 1.92, 2.03], "C13–Co(s)": [1.99, 2.01, 2.05], "O14–Co(s)": [2.18]}, "own_bonds_Å": {"C2–C5": 1.45, "C5–C6": 1.46, "Co1–O10": 2.06, "C9–O10": 1.25, "Co1–O12": 2.14, "C11–O12": 1.23, "Co1–C13": 1.85, "C13–O14": 1.24}, "bader_charge_e": -1.86, "bader_charges_e": {"Co1": 0.71, "C2": -0.18, "C5": -0.35, "C6": -0.22, "C9": 0.38, "O10": -1.09, "C11": 0.44, "O12": -1.07, "C13": 0.39, "O14": -1.06}, "work_function_eV": {"clean": 5.22, "with_it": 5.11}, "d_band_centre_of_the_bonded_atoms_when_clean_eV": -1.39, "moment_of_the_cell_μB": {"clean": 165.6, "with_it": 160.82}, "largest_move_of_a_slab_atom_Å": 0.13, "wavenumbers_cm-1": "92i 104 123 138 141 177 192 195 206 226 231 256 290 310 315 342 346 360 379 390 395 412 414 472 478 602 642 867 890 927 950 1075 1205 1384 1399 1441 1478 1507 2846 2947 2971 3060", "structure_Å": "Co1 0.00 0.00 1.95; C2 -2.24 -2.17 2.01; H3 -2.72 -3.05 2.47; H4 -2.57 -1.23 2.45; C5 -0.85 -2.35 1.62; C6 -0.13 -3.59 1.87; H7 0.96 -3.49 2.07; H8 -0.58 -4.33 2.56; C9 -2.10 1.16 1.29; O10 -1.77 0.93 2.47; C11 1.53 1.91 1.38; O12 1.09 1.75 2.52; C13 1.53 -0.92 1.47; O14 2.40 -1.48 2.15; Co(s) 0.21 -1.61 0.12; Co(s) -0.98 0.48 -0.10; Co(s) 1.53 0.49 0.07; Co(s) -2.27 -1.73 0.03; Co(s) -0.95 -3.83 0.02; Co(s) -3.47 0.48 0.06; Co(s) -2.23 2.64 0.07; Co(s) 0.25 2.66 0.00; Co(s) 2.72 2.63 0.12; Co(s) 2.77 -1.69 0.02"}}, "notes": ["Whatever has over nine atoms other than H is in a wider cell than the rest. Each energy is taken against its own cell's clean slab."], "doubts": ["Some of these results are doubtful; see the notes after them."], "notes_on_the_results": {"doubts": ["Co(CH2CCH2)(CO)3* has a ligand that touches its Co only by another atom than the usual C, which is 2.45 Å away.", "Co(CH2CCH2)(CO)3* has a ligand that touches its Co only by another atom than the usual C, which is 2.51 Å away.", "Co(CH2CCH2)(CO)3* changes the cell's moment by -4.6 μB in rev-vdW-DF2, but by +0.6 in r²SCAN+rVV10, so their magnetic states may differ.", "Co(CO)3* has a ligand that touches its Co only by another atom than the usual C, which is 2.59 Å away.", "Co(CO)3* has a ligand that touches its Co only by another atom than the usual C, which is 2.38 Å away.", "CH2CCH2* had the program's warning on its electronic state: unconfirmed state.", "The top changes the cell's moment by -4.8 μB in rev-vdW-DF2, but by +1.0 in r²SCAN+rVV10, so their magnetic states may differ."]}, "run_times": ["a search for a fragment's poses with the learned potential PET-MAD (114 atoms): 1,516 s on 16 vCPUs (AMD EPYC).", "a search for a step's saddles with the learned potential PET-MAD (114 atoms): 3,373 s on 16 vCPUs (AMD EPYC).", "rev-vdW-DF2 search for a saddle and its ends in our DFT code, with the learned potential PET-MAD choosing the steps, 2 runs (114 atoms): 2,431 to 4,198 s each on 16 vCPUs (AMD EPYC, Intel Xeon).", "rev-vdW-DF2 relaxation of a slab in our DFT code (100 atoms): 225 s on 16 vCPUs (AMD EPYC).", "rev-vdW-DF2 single point on a slab in our DFT code, with a search for lower electronic states, 3 runs (100 to 114 atoms): 552 to 685 s each on 16 vCPUs (AMD EPYC, Intel Xeon).", "r²SCAN+rVV10 single point on a slab in our DFT code, with a search for lower electronic states, 2 runs (100 to 114 atoms): 836 to 1,330 s each on 16 vCPUs (AMD EPYC, Intel Xeon).", "optB88-vdW single point on a slab in our DFT code, with a search for lower electronic states, 2 runs (100 to 114 atoms): 289 to 610 s each on 16 vCPUs (AMD EPYC).", "RPBE single point on a slab in our DFT code, with a search for lower electronic states, 2 runs (100 to 114 atoms): 297 to 353 s each on 16 vCPUs (AMD EPYC, Intel Xeon).", "searches for saddles and their ends with a learned potential, and not DFT (114 atoms): 31 s on one shared H100.", "rev-vdW-DF2 force constants of an adsorbate by finite differences in our DFT code, 3 runs (114 atoms): 1,979 to 4,331 s each on 16 vCPUs (Intel Xeon)."]}